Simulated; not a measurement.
{"formula": "K2UZr2Se6", "space_group": "C2/m", "property": "band gap", "method": {"name": "HSE06, without phonons or spin–orbit coupling", "program": "dft", "known_error": "In our tests HSE06 left no gap in two magnets that are measured to have one of about 1 eV or more."}, "notes": ["The calculation keeps the crystal's symmetry, so it could miss a gap that needs orbitals or charges to order, or atoms to pair.", "The remaining notes are on the crystal's structure and ground state.", "A partly filled 5f shell has several states in r²SCAN, and a calculation can end in one that is up to 0.1 eV per atom above the lowest, with another gap and another ranking of the magnetic orders. In our tests, r²SCAN's volumes for metals with moments on uranium ran from 4% too small to 7% too large.", "DFT can miss strong correlation in the 5f bands of uranium, so the real states at the Fermi level may be quite different.", "r²SCAN+rVV10 can give a metal moments that are too large, or that the real one lacks, and can choose the wrong order."], "caution": "The crystal's structure or ground state is in some doubt; see the notes after the results.", "values": {"band_gap_eV": 0.0}, "structure": {"cell": {"a": 6.809, "b": 11.904, "c": 8.105, "beta": 105.87}, "sites": [["K", "4g", 0, 0.1621, 0], ["U", "2c", 0, 0, 0.5], ["Zr", "4h", 0, 0.3329, 0.5], ["Se", "4i", 0.2882, 0, 0.2945], ["Se", "8j", 0.2416, 0.1747, 0.7046]], "relaxed_in": "r²SCAN+rVV10", "starting_structure": "a calculated one from the Alexandria database"}, "ground_state": {"method": "r²SCAN+rVV10", "program": "dft", "energy_above_hull_meV_per_atom": 27, "band_gap_eV": 0.0, "band_gap_with_spin_orbit_eV": 0.0, "magnetic_order": "antiferromagnetic", "kind_of_order_is_decided_in_this_method": false}, "notes_on_the_results": {"notes": ["The remaining notes are on the crystal's structure and ground state.", "The ground state's moments on uranium are the spins alone, without the orbital moments that spin–orbit coupling brings. The real moments on uranium, and their order, may be quite different, and in many such metals they vanish.", "The magnetic order is undecided, since the lowest states are too close to rank with confidence."]}, "run_times": {"this_property": ["HSE06 single point with band energies, 4 runs (22 atoms, 30 k-points, bands at 10 k-points, spin-polarised): 30 to 51 min each on 32 vCPUs (Intel Xeon), summing to 2.5 h.", "PBEsol+U single point, 3 runs (22 atoms, 9 k-points, spin-polarised): 42 s to 1.7 min each on 4 vCPUs (Intel Xeon), summing to 3.4 min.", "PBEsol+U search for the lowest filling of the orbitals (22 atoms, 9 k-points, spin-polarised, light settings): 7.2 min on 4 vCPUs (Intel Xeon).", "Together these used 82 vCPU-hours."]}}